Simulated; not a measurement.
{"material": "GaN with Nd on 33.3% of the cation sites, stress-free", "series": ["GaN with 16 X on cation sites, in a cell of 48 formula units, stress-free: the element X changes", "GaN with n Nd on cation sites, in a cell of 48 formula units, stress-free: the number n changes"], "method": "Plane-wave PAW DFT in our DFT code, with static nuclei, in a neutral periodic cell of 48 formula units, Ga32Nd16N48. Structures were searched with the learned potential PET-MAD, which also proposed the steps, and relaxed on r²SCAN+rVV10's forces at the k-point (¼, ¼, ¼). Values in r²SCAN, PBEsol and LDA are each relaxed again in that functional, on its own lattice, and HSE06's are single points on the r²SCAN+rVV10 structures. Energies, gaps and charges are taken on four k-points that include Γ, after a search for lower electronic states, which also tries spin in the main method, and in the others if the gap is narrow. A gap is between the last filled and the first empty level there, a defect's included. The smooth cutoff is centred at 570 eV, or 510 eV in HSE06. The cell's size and c/a are free, and it keeps its hexagonal shape. The cations are in one fixed quasi-random arrangement. The 4f shell of Nd is held in the core. Coordinations are Hoppe's effective ones, with their weighted bond lengths. The dopants' and vacancies' sites aren't searched again in the reversed state, so it can differ in energy.", "known_errors": ["The checks against measurements give mean differences, for r²SCAN+rVV10 unless another method is named. Our marks were set beforehand. A value's is in brackets, and changes between compositions or stresses have to be within 50% of their size, with 80% going the right way.", "The polarisation, against the remanent one of AlScN, AlBN, AlYN, AlGdN, GaScN and ZnMgO films: 7% off on 15 values (mark 10%); the changes are 37% off; 6 of 6 go the right way. This met our marks.", "The steepest slope of a uniform reversal's energy against its polarisation, in stress-free cells, against alloy films' coercive fields: 4.0 times as large on 9 values (mark 50%). This missed our marks. In clamped AlScN it's 6 times. Films switch by nuclei and moving walls.", "That slope's relative changes, against those of coercive fields: the changes are 39% off; 12 of 14 go the right way. This met our marks.", "Barriers have no measured values. Other dopants weren't checked, nor the effects of vacancies.", "VASP's r²SCAN+rVV10 differs by 1% on 6 barriers (of 228 meV per formula unit on average).", "In undoped crystals, on 24 barriers (of 409 meV per formula unit on average), the differences from the RPA are 3% for r²SCAN+rVV10, 4% for r²SCAN, 8% for PBEsol, 4% for LDA and 2% for HSE06.", "The free path is searched twice, the second time harder, and the lower sound one is kept. ", "Our DFT code warns that the Berry phases' mesh is coarse, but 2×2×4 k-points changed 7 polarisations by 0.2% at most.", "Another quasi-random arrangement of the dopants changed 12 uniform barriers by 4% on average, and 19 meV per formula unit at most."], "starting_state": {"r²SCAN+rVV10": {"a_A": 3.422, "c_A": 5.446, "c_over_a": 1.592, "mean_u": 0.3838, "least_and_most_buckling_of_a_column_A": [0.29, 0.84], "volume_per_cation_site_A3": 27.61, "by_element": {"Ga": {"coordination": 3.9, "bond_A": 1.978, "bader_charge_e": 1.6}, "Nd": {"coordination": 4.0, "bond_A": 2.322, "bader_charge_e": 1.86}, "N": {"coordination": 3.3, "bond_A": 2.023, "bader_charge_e": -1.69}}}, "gap_eV": {"r²SCAN+rVV10": 1.78, "HSE06": 2.58}}, "uniform_reversal": {"by the layered hexagonal structure": {"motion": "Each buckled layer flattens, and buckles the other way.", "no_band_to_a_reversed_state": "In r²SCAN+rVV10 the reversed state had 1 of its 24 columns turn back. It ended with a mean buckling of 0.59 Å the reversed way, 0 columns flat, and its atoms 0.28 Å rms sideways from their sites."}}, "run_times": ["one route's r²SCAN+rVV10 relaxations and elastic bands in our DFT code, with starts and steps from PET-MAD (96 atoms): 950 s on 8 vCPUs (Intel Xeon).", "r²SCAN+rVV10 single points in our DFT code, with a search for lower electronic states and Bader charges (96 atoms): 1,365 s on 8 vCPUs (AMD EPYC 9755).", "the phases, bands and saddle relaxed again in r²SCAN, in our DFT code, with steps from PET-MAD (96 atoms): 546 s on 8 vCPUs (Intel Xeon).", "r²SCAN single points in our DFT code, with a search for lower electronic states (96 atoms): 814 s on 8 vCPUs (Intel Xeon).", "the phases, bands and saddle relaxed again in PBEsol, in our DFT code, with steps from PET-MAD (96 atoms): 349 s on 8 vCPUs (Intel Xeon).", "PBEsol single points in our DFT code, with a search for lower electronic states (96 atoms): 233 s on 8 vCPUs (Intel Xeon).", "the phases, bands and saddle relaxed again in LDA, in our DFT code, with steps from PET-MAD (96 atoms): 592 s on 8 vCPUs (Intel Xeon).", "LDA single points in our DFT code, with a search for lower electronic states (96 atoms): 273 s on 8 vCPUs (Intel Xeon).", "HSE06 single points in our DFT code, with a search for lower electronic states (96 atoms): 1,605 s on 16 vCPUs (AMD EPYC)."]}